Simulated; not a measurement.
{"formula": "NaNpSeS", "space_group": "R3m", "property": "band gap", "method": {"name": "HSE06, without phonons or spin–orbit coupling", "program": "dft", "known_error": "We have no test on such magnets, and in our tests on four magnetic dioxides of actinides HSE06 missed the measured gap by 0.3 eV on average."}, "notes": ["Whether the gap is direct is judged in the zone of the magnetic cell, which is twice as large as the crystal's primitive cell and folds its bands.", "Spin–orbit coupling, which is left out, splits a partly filled f shell, and may change this gap markedly.", "The remaining notes are on the crystal's structure and ground state.", "A partly filled 5f shell has several states in r²SCAN, and a calculation can end in one that is up to 0.1 eV per atom above the lowest, with another gap and another ranking of the magnetic orders.", "The ground state's moments on neptunium are the spins alone, without the orbital moments that spin–orbit coupling brings. The real moments on neptunium, and their order, may be quite different, or they may vanish.", "r²SCAN puts the filled 5f levels of neptunium too high and the empty ones too low, so the real gap may be much wider than r²SCAN's.", "r²SCAN+rVV10 can choose the wrong magnetic order, or give one to a crystal that really has none."], "caution": "The crystal's structure or ground state is in some doubt; see the notes after the results.", "values": {"band_gap_eV": 1.54, "gap_type": "indirect", "least_direct_gap_eV": 1.63, "band_gap_with_spin_orbit_eV": null}, "structure": {"cell": {"a": 4.115, "c": 21.195}, "sites": [["Na", "3a", 0, 0, 0], ["Np", "3a", 0, 0, 0.1674], ["Se", "3a", 0, 0, 0.5812], ["S", "3a", 0, 0, 0.7624]], "relaxed_in": "r²SCAN+rVV10", "starting_structure": "a calculated one from the Alexandria database"}, "ground_state": {"method": "r²SCAN+rVV10", "program": "dft", "energy_above_hull_meV_per_atom": 69, "band_gap_eV": 0.78, "band_gap_with_spin_orbit_eV": 0.62, "magnetic_order": "antiferromagnetic", "kind_of_order_is_decided_in_this_method": false}, "notes_on_the_results": {"notes": ["HSE06 with spin–orbit coupling isn't set up here for magnets. The change that the coupling makes in r²SCAN+rVV10 would leave a gap of 1.37 eV, but what it does to this partly filled shell there needn't hold in HSE06.", "The remaining notes are on the crystal's structure and ground state.", "In rougher runs, whose k-points may differ, another magnetic order lies only 0.8 meV per Np above the one that is given, and has a gap in r²SCAN+rVV10 that is about 0.4 eV wider.", "A run with spin–orbit coupling can settle in several states, so it was started both afresh and from the saved density of a run without the coupling. The start from the density gives the values with the coupling, since it ended 198 meV per Np atom below the fresh start, which had a gap of 0.35 eV. These starts can't rule out a still lower state. Each run that read the density was on the DFT code, and its time includes a repeat of the run that saved it.", "The magnetic order is undecided, since the states that were compared may fill their orbitals differently."]}, "run_times": {"this_property": ["HSE06 single point with band energies, 2 runs (8 atoms, 45 k-points, bands at 7 k-points, spin-polarised): 4.7 to 5.8 min each on 16 vCPUs.", "PBEsol+U single point, with its SCF unconverged (8 atoms, 12 k-points, spin-polarised): 72 s on 4 vCPUs (Intel Xeon).", "PBEsol+U single point, 2 runs (8 atoms, 12 k-points, spin-polarised): 8 to 23 s each on 4 vCPUs (Intel Xeon).", "PBEsol+U search for the lowest filling of the orbitals (8 atoms, 12 k-points, spin-polarised, light settings): 52 s on 4 vCPUs (Intel Xeon).", "Together these used 3.0 vCPU-hours."]}}